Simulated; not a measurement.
{"formula": "Bi2Te3", "space_group": "P-3m1", "property": "Seebeck coefficient against doping and temperature", "of": {"carriers": "electrons"}, "method": {"name": "Boltzmann equation at a constant relaxation time, on HSE06's bands with spin–orbit coupling, as our own script fitted them to its levels and r²SCAN's", "program": "The DFT code and BoltzTraP2 26.3.1", "known_error": "In our tests on five undoped semimetals at 300 K, it had the wrong sign in two, and missed the measured coefficients by 8 to 79 μV/K, while it gave another, Fe₂VAl, a false gap of about 1 eV. In later tests with the DFT code on ScAs and WSi₂, whose bands overlap by over 1 eV, it had the right signs, and missed their small coefficients by up to 7 μV/K. In our tests on 16 doped crystals with gaps under 1 eV in r²SCAN, it missed 66 measured coefficients by 20 μV/K in the median, and nine in ten by under 70. Our checks add no k-points between the lines that a note describes, so a value can occasionally be off by several times what they show, above all where many bands cross near an edge, as in a supercell."}, "notes": ["The undoped values hang on the gap, and the coefficient above all on the assumption that electrons and holes have the same relaxation time.", "Each mass is that of one parabolic band with as many electrons and the same conductivity or Seebeck coefficient. Those are of the electrons alone, and count the undoped crystal's own among them.", "While one sign of carrier conducts, the coefficient depends on how the relaxation time changes with energy, and not on its length. The second set of values has scattering in proportion to the density of states, which in doped crystals missed measurements by more, nearly always falling short, and sometimes had the wrong sign.", "Doping only moves the Fermi level in the static crystal's bands, which is crude at 10²¹ per cm³. Phonon drag and polarons are left out, and whether the crystal can be so doped or so heated isn't calculated.", "The remaining notes are on the crystal's structure and ground state.", "The ground state's two gaps alone don't show whether spin–orbit coupling has inverted the bands.", "Without spin–orbit coupling, the gap in r²SCAN+rVV10 of a compound of Pb, Bi or Po can be far wider than the real one, as it is in PbTe and Bi₂Te₃.", "With spin–orbit coupling a gap in r²SCAN+rVV10 is usually too narrow, unless the bands are inverted, so it needn't be nearer the real one than the gap without."], "caution": "Some of these results are doubtful; see the notes after them.", "values": {"net_doping_per_cm3": [1e+18, 1e+19, 1e+20, 1e+21], "seebeck_coefficient_microvolt_per_K": {"300 K": [-164, -154, -33, null], "600 K": [-59, -107, -64, null], "900 K": [-38, -57, -83, null]}, "seebeck_coefficient_with_scattering_by_density_of_states_microvolt_per_K": {"300 K": [-222, -122, -16, null], "600 K": [-153, -142, -35, null], "900 K": [-122, -118, -51, null]}, "seebeck_coefficient_by_axis_microvolt_per_K": {"a": {"300 K": [-190, -155, -32, null], "600 K": [-86, -122, -63, null], "900 K": [-63, -78, -83, null]}, "c": {"300 K": [372, null, -80, null], "600 K": [298, 252, -119, null], "900 K": [262, 242, -80, null]}}, "conductivity_over_relaxation_time_1e18_per_ohm_m_s": {"300 K": [0.42, 1.9, 12, null], "600 K": [2.3, 2.9, 12, null], "900 K": [5.0, 5.3, 11, null]}, "conductivity_over_relaxation_time_by_axis_1e18_per_ohm_m_s": {"a": {"300 K": [0.61, 2.8, 18, null], "600 K": [3.3, 4.1, 17, null], "900 K": [6.9, 7.4, 16, null]}, "c": {"300 K": [0.059, null, 0.78, null], "600 K": [0.49, 0.35, 0.84, null], "900 K": [1.2, 1.0, 1.0, null]}}, "undoped_seebeck_coefficient_microvolt_per_K": {"300 K": -79, "600 K": -52, "900 K": -36}, "undoped_seebeck_coefficient_with_scattering_by_density_of_states_microvolt_per_K": {"300 K": -222, "600 K": -154, "900 K": -123}, "undoped_seebeck_coefficient_by_axis_microvolt_per_K": {"a": {"300 K": -121, "600 K": -80, "900 K": -61}, "c": {"300 K": 400, "600 K": 300, "900 K": 264}}, "undoped_conductivity_over_relaxation_time_1e18_per_ohm_m_s": {"300 K": 0.35, "600 K": 2.3, "900 K": 5.0}, "undoped_conductivity_over_relaxation_time_by_axis_1e18_per_ohm_m_s": {"a": {"300 K": 0.48, "600 K": 3.2, "900 K": 6.9}, "c": {"300 K": 0.084, "600 K": 0.51, "900 K": 1.2}}, "undoped_carriers_of_each_sign_per_cm3": {"300 K": 1.2e+18, "600 K": 1e+19, "900 K": 2.8e+19}, "fermi_level_above_the_conduction_band_bottom_eV": {"300 K": [-0.02, 0.03, 0.22, null], "600 K": [-0.01, 0.02, 0.21, null], "900 K": [0.03, 0.04, 0.19, null]}, "conductivity_mass_in_electron_masses": {"300 K": [0.14, 0.15, 0.23, null], "600 K": [0.18, 0.18, 0.25, null], "900 K": [0.22, 0.22, 0.27, null]}, "seebeck_mass_in_electron_masses": {"300 K": [0.31, 0.31, 0.24, null], "600 K": [0.29, 0.28, 0.24, null], "900 K": [0.26, 0.26, 0.24, null]}, "highest_power_factor_over_relaxation_time_1e10_W_per_m_K2_s": {"300 K": 4.5, "600 K": 7.0, "900 K": 7.6}, "doping_at_that_power_factor_per_cm3": {"300 K": 1e+19, "600 K": 4e+19, "900 K": 9e+19}, "seebeck_coefficient_at_that_power_factor_microvolt_per_K": {"300 K": -147, "600 K": -110, "900 K": -88}, "gap_of_these_bands_eV": 0.11}, "structure": {"cell": {"a": 4.376, "c": 10.745}, "sites": [["Bi", "2d", "1/3", "2/3", 0.1907], ["Te", "1a", 0, 0, 0], ["Te", "2d", "1/3", "2/3", 0.6492]], "relaxed_in": "r²SCAN+rVV10", "starting_structure": "a calculated one from the Alexandria database"}, "ground_state": {"method": "r²SCAN+rVV10", "program": "dft", "energy_above_hull_meV_per_atom": 0, "magnetic_order": "none"}, "notes_on_the_results": {"notes": ["The bands are r²SCAN's, corrected by a fit to HSE06's own levels at 52 k-points. Near the edges the fit misses a point that is left out of it by about 6 meV, on average.", "The bands have a gap of 0.11 eV, against a gap of 0.11 eV in r²SCAN with spin–orbit coupling. A narrow gap or an overlap can change much with the method, and these results with it.", "Within 0.3 eV of their bottom, the conduction bands have minima at a point near k = (0, 0, 0.19) (2 valleys). Here k is in the reciprocal axes of the conventional cell. Valleys with a barrier of under 15 meV between them count as one. Where two bands cross, the interpolation can make the crossing look like a valley.", "The sums count the calculated bands' states within 1.2 eV of the band edges, with BoltzTraP2's limit on the Fermi function's argument (fd._FD_XMAX) set to 60. For the second set, our script finds the mean squared velocity at each energy in bins of 0.005 meV, on up to eight randomly shifted k-meshes.", "BoltzTraP2 interpolated the bands from 1,851 k-points that symmetry leaves distinct, and misses further points near the edges by about 1 meV. The crystal's lattice planes lie up to 10.7 Å apart, so each k-point near a band edge was put on a line of 12 across the zone, at right angles to those planes. As a check, the sums were repeated with lines of half as many, and with a Fourier series that is smoother from one line to the next, and on a coarser mesh of the interpolated bands, each time with other random shifts. That changes the given tables of Seebeck coefficients and conductivities by 1% or less, with a coefficient's size taken as at least 86 μV/K and at most 500. The values along an axis are null wherever it conducts under 2% as well as the best, since the fit's errors of a few meV can exceed the bands' own dispersion along it.", "The undoped crystal's own electrons and holes change the coefficient by 10 μV/K or more up to 10¹⁸ per cm³ at 300 K, up to 10¹⁹ at 600 K and up to 10²⁰ at 900 K, and the second set's often at heavier doping and lower temperature too. Those values hang on the gap, and on giving electrons and holes the same relaxation time.", "A Seebeck coefficient is also null where the Fermi level would lie over 0.5 eV beyond the gap, which wasn't calculated.", "The values without an axis are for grains of all orientations side by side. It can conduct under 5% as well along c as it does at best, so the coefficient there is of little use, and a few carriers of the other sign can set it.", "The highest power factor is sought among the dopings of 10¹⁷ to 10²¹ per cm³ that give the coefficient the carriers' own sign, and leave the Fermi level within 0.5 eV of the gap. At 900 K its coefficient is under 100 μV/K in size, so the carriers' own conduction of heat would leave a poor thermoelectric.", "The remaining notes are on the crystal's structure and ground state.", "The crystal's relaxation began in space group C2/m with 5 atoms in the primitive cell, and ended within 0.03 Å of the higher symmetry of space group P-3m1."]}, "run_times": {"this_property": ["r²SCAN single point, 2 runs (5 atoms): 6 s (54 k-points) and 10 s (243 k-points) on 4 vCPUs (AMD EPYC).", "r²SCAN single point with band energies, 2 runs (5 atoms, 120 k-points): 9 s (bands at 31 k-points) and 18 s (bands at 164 k-points) on 4 vCPUs (AMD EPYC).", "r²SCAN+SOC single point with band energies, 9 runs (5 atoms, 120 k-points): from 9 s (bands at 12 k-points) to 19 s (bands at 99 k-points) on 16 vCPUs (AMD EPYC), summing to 2.1 min.", "Gaussian-process model of a hybrid's correction to the bands, 3 runs: 2 s each on 4 vCPUs (AMD EPYC), summing to 6 s.", "HSE06+SOC single point with band energies, 2 runs (5 atoms, 30 k-points, light settings): 83 s (bands at 18 k-points) and 96 s (bands at 22 k-points) on 16 vCPUs (AMD EPYC).", "r²SCAN+SOC single point with band energies, 8 runs (5 atoms, 120 k-points): from 29 s (bands at 157 k-points) to 37 s (bands at 158 k-points) on 16 vCPUs (Intel Xeon), summing to 4.3 min.", "BoltzTraP2, band interpolation and Boltzmann transport, 2 runs (5 atoms, 6 bands, 1,851 irreducible k-points): 1.9 to 2.7 min each on 16 vCPUs (AMD EPYC).", "BoltzTraP2, band interpolation and Boltzmann transport, 2 runs (5 atoms, 6 bands): 43 s (1,851 irreducible k-points) and 92 s (1,320 irreducible k-points) on 4 vCPUs.", "BoltzTraP2, band interpolation and search for valleys (5 atoms, 6 bands, 599 irreducible k-points): 38 s on 4 vCPUs (AMD EPYC).", "Together these used 4.0 vCPU-hours."]}}